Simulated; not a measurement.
{"material": "amorphous SiO₂/largely crystalline HfO₂ with an oxide layer of 75% Zr and 25% Ta", "family": "dipole layers between amorphous silica and largely crystalline hafnia", "design": {"dopant": "Zr", "codopant": "Ta", "share": 25}, "added_cations_1e14_per_cm2": {"Ta": 1.81, "Zr": 5.44}, "method": "Learned potentials made this structure. NEP89 quenched the two films, and PET-MAD relaxed them, and then, with every mass set to 25 u, melted the middle of the stack at 5000 K, held it at 3200 K for 4.5 ps, cooled it to 1400 K in 9 ps and then to 100 K, and relaxed it. r²SCAN at 500 eV (PAW, Γ point, dipole correction) then relaxed it for up to 12 steps, towards 0.12 eV/Å. Atoms tagged 0 stayed where the potentials put them, and those tagged 2 moved as one body. The undoped stacks' and crystalline oxides' values were calculated beforehand in the DFT code, with the same PAW files. A threshold shift is the vacuum step of a blank, which is the same stack with a layer of HfO₂, less this stack's.", "check_against_measurements": "This method missed its check: for six elements, differences between mean shifts were 0.32 V off, where 0.25 was allowed and predicting no change gives 0.44. That supports a large change's direction, and not its size. The other quantities are unchecked. No measured shift was compared for Zr.", "limits": "There is no silicon channel, gate metal or fixed charge, and the layer was put at the interface by hand. The potentials have no explicit long-range electrostatics. PET-MAD's energies favour large dipoles more than r²SCAN's do, so it probably exaggerates differences between layers. The slab's free faces can set its gap. The melt's height is fixed by an assumed volume for each oxide, which the added thickness mostly repeats.", "note": "This is one small glass. Its step scatters from glass to glass by 0.6 to 1.2 V, depending on the layer, so only the mean of many is a prediction. A state's shares are as the DFT code divides it among the atoms, and another division would give other shares.", "zero_of_the_shifts": "The blank only adds HfO₂ to HfO₂, which should shift nothing, yet its vacuum step lies 0.26 ± 0.05 V from that of the stack with no layer, for an unknown cause. So the zero of these shifts is unsure by about that much, and those from the blank were mostly more negative than the measured ones. This layer's mean shift is negative from the blank and positive from the stack with no layer, so the calculation doesn't show which way it moves a threshold.", "threshold_shift_of_all_cells_V": {"mean": -0.126, "standard_error": 0.059, "cells": 127, "mean_from_the_stack_with_no_layer": 0.139}, "r2SCAN": {"vacuum_step_hafnia_less_silica_eV": -1.808, "slab_gap_eV": 4.074, "highest_filled_state_shares": {"O": 0.95, "Si": 0.01, "Hf": 0.02, "Zr": 0.02, "Ta": 0.0}, "lowest_empty_state_shares": {"O": 0.38, "Si": 0.0, "Hf": 0.61, "Zr": 0.01, "Ta": 0.0}, "threshold_shift_V": 0.223, "largest_force_left_eV_per_angstrom": 0.075, "dopants": {"Ta": {"effective_coordination_number": 5.12, "oxygen_bond_angstrom": 1.94, "share_of_its_oxygens_on_Si": 0.18, "share_of_its_oxygens_on_Hf": 0.45}, "Zr": {"effective_coordination_number": 5.03, "oxygen_bond_angstrom": 2.059, "share_of_its_oxygens_on_Si": 0.24, "share_of_its_oxygens_on_Hf": 0.62}}, "Si_O_Si_bridges": 43, "oxygens_on_one_Si": 10, "O_O_bonds": 0}, "structure_from_the_learned_potentials": {"cell_angstrom": [10.5, 10.5, 29.0], "elements": "O O Si O O O O Si O O O Si O O O Si O Si Si O O O O O O O Si O Si Si O O O Si O O Si O Si O Si O O O O Si O O Si O Si O O O O Si O O Si O O Si Si O O Si Si O Si Si O O O Hf O Hf O Hf Hf Hf Hf Hf O O O O O Hf O O O O O O O Hf O Hf O Hf O Hf O O Hf O Hf O Hf O O O Hf O O O O Hf O O O O O Hf O Hf Hf O O O Hf O Hf O O O O Hf O Hf O O O O Zr O O O O Zr O Ta O O Zr O Ta O Zr O O O O O Zr O O Zr O", "tags": "0111011001111001111101001101100101010000011001100000110001111011000011011112221212222212111212112221222111221211112221221212112112111111222221211111111111111111111111111", "positions_angstrom": [[8.967, 6.445, 8.122], [0.107, 9.438, 13.2], [1.184, 3.001, 11.807], [4.889, 7.106, 9.429], [9.405, 0.626, 8.008], [8.428, 5.733, 12.361], [9.188, 4.784, 10.162], [9.169, 3.607, 6.253], [5.308, 5.463, 5.294], [4.529, 2.005, 13.915], [7.64, 8.3, 12.747], [7.492, 6.985, 11.835], [3.589, 7.622, 11.568], [7.286, 8.563, 7.886], [1.901, 3.538, 7.535], [0.911, 10.387, 12.03], [8.842, 0.75, 10.517], [2.02, 4.301, 8.967], [9.748, 10.421, 9.483], [3.033, 9.246, 9.562], [4.008, 9.13, 7.375], [3.614, 4.745, 9.156], [6.119, 5.39, 7.727], [0.86, 5.498, 8.795], [5.189, 9.602, 10.794], [7.692, 0.775, 12.932], [3.455, 10.267, 8.37], [8.17, 3.066, 11.819], [4.206, 8.337, 10.271], [6.698, 5.622, 6.175], [3.082, 10.198, 5.213], [0.585, 10.224, 10.427], [2.336, 0.606, 7.546], [0.297, 8.346, 14.452], [7.866, 4.524, 5.828], [0.665, 1.5, 12.198], [9.377, 0.523, 6.381], [7.292, 7.122, 5.819], [1.704, 3.716, 5.932], [3.676, 7.601, 5.079], [1.979, 0.696, 5.951], [2.422, 9.941, 12.321], [5.975, 6.442, 12.153], [3.804, 6.419, 7.259], [4.608, 0.813, 8.893], [4.008, 2.741, 12.595], [6.475, 1.47, 10.636], [8.884, 2.026, 5.929], [8.414, 7.812, 8.796], [9.402, 3.874, 7.838], [4.685, 5.792, 8.45], [0.396, 0.261, 5.804], [1.578, 3.331, 10.222], [2.532, 0.446, 14.892], [2.661, 4.949, 5.369], [9.754, 5.168, 8.743], [0.123, 4.007, 5.571], [0.046, 4.064, 12.265], [7.828, 1.509, 11.514], [2.475, 3.246, 12.725], [7.757, 7.345, 10.257], [7.172, 8.71, 6.252], [9.064, 4.402, 11.706], [4.076, 1.665, 11.361], [8.358, 9.813, 5.883], [4.127, 9.036, 5.758], [3.829, 6.07, 5.676], [2.122, 2.226, 5.375], [5.149, 5.533, 13.205], [5.075, 0.733, 10.462], [5.762, 9.239, 5.586], [9.562, 8.853, 9.122], [4.041, 4.848, 16.428], [8.199, 2.01, 15.8], [8.454, 1.657, 17.784], [3.925, 9.421, 22.386], [0.423, 5.54, 23.866], [2.172, 1.584, 23.49], [5.691, 5.959, 19.871], [7.42, 4.177, 22.396], [7.279, 3.086, 18.752], [2.173, 6.836, 23.494], [9.163, 5.587, 21.915], [7.425, 7.985, 23.921], [9.161, 0.336, 21.903], [0.423, 7.982, 23.917], [4.151, 9.625, 16.454], [0.422, 4.174, 22.392], [7.589, 8.826, 15.743], [3.865, 9.959, 19.902], [0.147, 1.632, 19.752], [5.676, 8.306, 22.105], [9.227, 4.234, 18.356], [2.172, 5.586, 21.911], [0.551, 6.999, 19.676], [0.403, 8.41, 18.145], [7.42, 2.732, 23.919], [7.422, 9.423, 22.386], [9.169, 3.06, 22.103], [9.248, 5.788, 19.663], [9.172, 8.306, 22.102], [0.421, 9.422, 22.388], [7.417, 0.29, 23.861], [0.466, 4.527, 20.301], [9.058, 0.327, 19.701], [0.391, 9.605, 20.193], [9.168, 1.586, 23.489], [5.671, 3.06, 22.105], [4.193, 8.523, 18.044], [5.674, 5.589, 21.913], [3.937, 4.523, 20.255], [6.07, 5.099, 14.491], [9.522, 5.611, 15.81], [3.981, 1.995, 16.708], [3.924, 0.287, 23.859], [2.174, 3.057, 22.1], [0.423, 2.73, 23.912], [5.868, 0.313, 19.814], [5.67, 0.337, 21.901], [3.923, 7.981, 23.917], [7.528, 1.628, 20.129], [2.173, 8.307, 22.102], [7.454, 4.472, 20.291], [5.674, 6.836, 23.499], [6.464, 0.876, 15.445], [1.956, 0.451, 19.765], [5.67, 1.583, 23.489], [5.408, 2.087, 18.948], [2.388, 7.429, 17.494], [0.414, 0.289, 23.859], [0.589, 3.22, 18.595], [7.47, 9.647, 20.372], [2.273, 5.869, 19.838], [7.474, 6.877, 19.434], [2.142, 4.619, 18.287], [1.599, 10.149, 17.937], [7.419, 5.54, 23.877], [9.171, 6.837, 23.498], [3.919, 2.729, 23.919], [3.923, 4.173, 22.393], [2.17, 0.334, 21.906], [5.044, 9.61, 13.931], [3.922, 5.539, 23.868], [0.81, 2.329, 16.892], [7.072, 9.707, 14.03], [3.972, 6.416, 13.99], [9.595, 6.862, 17.63], [8.935, 3.82, 15.288], [6.717, 3.408, 16.665], [7.534, 8.068, 17.509], [1.009, 5.308, 15.835], [4.427, 0.766, 15.399], [5.448, 7.039, 17.39], [9.633, 0.846, 15.198], [3.446, 8.557, 13.264], [9.104, 9.37, 18.249], [5.998, 5.131, 16.36], [3.98, 7.098, 19.737], [3.902, 3.365, 18.188], [2.524, 2.247, 19.177], [6.034, 9.41, 18.35], [0.306, 8.989, 15.978], [1.872, 7.784, 14.394], [7.59, 6.148, 16.485], [0.93, 0.567, 16.014], [5.702, 4.617, 18.408], [9.807, 7.078, 14.482], [2.637, 6.232, 15.804], [4.792, 4.162, 12.42]]}, "structure_after_r2SCAN": {"cell_angstrom": [10.5, 10.5, 29.0], "elements": "O O Si O O O O Si O O O Si O O O Si O Si Si O O O O O O O Si O Si Si O O O Si O O Si O Si O Si O O O O Si O O Si O Si O O O O Si O O Si O O Si Si O O Si Si O Si Si O O O Hf O Hf O Hf Hf Hf Hf Hf O O O O O Hf O O O O O O O Hf O Hf O Hf O Hf O O Hf O Hf O Hf O O O Hf O O O O Hf O O O O O Hf O Hf Hf O O O Hf O Hf O O O O Hf O Hf O O O O Zr O O O O Zr O Ta O O Zr O Ta O Zr O O O O O Zr O O Zr O", "tags": "0111011001111001111101001101100101010000011001100000110001111011000011011112221212222212111212112221222111221211112221221212112112111111222221211111111111111111111111111", "positions_angstrom": [[8.967, 6.445, 8.122], [0.27, 9.546, 13.084], [1.227, 3.084, 11.796], [4.869, 7.112, 9.429], [9.405, 0.626, 8.008], [8.474, 5.828, 12.362], [9.195, 4.834, 10.166], [9.169, 3.607, 6.253], [5.308, 5.463, 5.294], [4.804, 2.257, 13.73], [7.854, 8.433, 12.597], [7.581, 7.08, 11.783], [3.541, 7.653, 11.577], [7.286, 8.563, 7.886], [1.901, 3.538, 7.535], [1.021, 10.495, 11.912], [8.896, 0.873, 10.472], [2.027, 4.32, 8.952], [9.757, 10.457, 9.467], [2.998, 9.226, 9.526], [4.008, 9.13, 7.375], [3.619, 4.746, 9.147], [6.119, 5.39, 7.727], [0.86, 5.498, 8.795], [5.098, 9.621, 10.824], [8.034, 0.986, 12.984], [3.455, 10.267, 8.37], [8.125, 3.192, 11.766], [4.156, 8.327, 10.258], [6.698, 5.622, 6.175], [3.082, 10.198, 5.213], [0.638, 10.319, 10.332], [2.336, 0.606, 7.546], [0.53, 8.521, 14.358], [7.866, 4.524, 5.828], [0.723, 1.581, 12.139], [9.377, 0.523, 6.381], [7.292, 7.122, 5.819], [1.704, 3.716, 5.932], [3.676, 7.601, 5.079], [1.979, 0.696, 5.951], [2.554, 10.097, 12.139], [6.029, 6.677, 12.062], [3.804, 6.419, 7.259], [4.608, 0.813, 8.893], [4.076, 2.929, 12.472], [6.493, 1.359, 10.797], [8.884, 2.026, 5.929], [8.414, 7.812, 8.796], [9.402, 3.874, 7.838], [4.685, 5.792, 8.45], [0.396, 0.261, 5.804], [1.602, 3.374, 10.218], [2.868, 0.565, 14.595], [2.661, 4.949, 5.369], [9.754, 5.168, 8.743], [0.123, 4.007, 5.571], [0.067, 4.12, 12.258], [7.914, 1.61, 11.506], [2.524, 3.321, 12.722], [7.747, 7.331, 10.202], [7.172, 8.71, 6.252], [9.09, 4.485, 11.712], [4.093, 1.836, 11.251], [8.358, 9.813, 5.883], [4.127, 9.036, 5.758], [3.829, 6.07, 5.676], [2.122, 2.226, 5.375], [5.23, 5.717, 13.075], [5.053, 0.76, 10.475], [5.762, 9.239, 5.586], [9.531, 8.878, 9.184], [4.407, 5.075, 16.212], [8.488, 2.21, 15.425], [8.836, 1.973, 17.437], [4.342, 9.799, 22.038], [0.841, 5.918, 23.518], [2.59, 1.962, 23.141], [6.043, 6.32, 19.492], [7.838, 4.555, 22.048], [7.683, 3.397, 18.416], [2.591, 7.215, 23.146], [9.581, 5.965, 21.566], [7.843, 8.363, 23.572], [9.578, 0.714, 21.555], [0.84, 8.361, 23.568], [4.443, 9.785, 16.181], [0.84, 4.552, 22.043], [7.932, 9.062, 15.544], [4.26, 10.317, 19.598], [0.542, 1.992, 19.364], [6.093, 8.685, 21.757], [9.669, 4.632, 17.867], [2.589, 5.964, 21.562], [0.905, 7.353, 19.465], [0.755, 8.759, 17.935], [7.838, 3.11, 23.57], [7.84, 9.801, 22.038], [9.587, 3.439, 21.754], [9.641, 6.12, 19.345], [9.59, 8.685, 21.754], [0.839, 9.8, 22.039], [7.835, 0.668, 23.512], [0.851, 4.857, 19.935], [9.451, 0.704, 19.361], [0.789, 9.979, 19.87], [9.586, 1.964, 23.14], [6.089, 3.438, 21.756], [4.551, 8.859, 17.86], [6.092, 5.967, 21.564], [4.337, 4.89, 19.89], [6.301, 5.232, 14.217], [9.809, 5.734, 15.693], [4.262, 2.174, 16.499], [4.342, 0.665, 23.511], [2.592, 3.435, 21.751], [0.841, 3.108, 23.563], [6.268, 0.657, 19.486], [6.088, 0.715, 21.552], [4.341, 8.36, 23.568], [7.928, 1.983, 19.811], [2.591, 8.685, 21.754], [7.942, 4.785, 19.926], [6.092, 7.214, 23.151], [6.716, 1.039, 15.285], [2.344, 0.835, 19.436], [6.088, 1.961, 23.141], [5.82, 2.41, 18.627], [2.715, 7.673, 17.419], [0.832, 0.667, 23.511], [1.004, 3.582, 18.211], [7.876, 10.007, 20.028], [2.652, 6.267, 19.475], [7.863, 7.224, 19.217], [2.542, 4.999, 17.922], [2.019, 10.454, 17.656], [7.837, 5.918, 23.528], [9.589, 7.215, 23.15], [4.337, 3.107, 23.57], [4.34, 4.552, 22.045], [2.587, 0.712, 21.558], [5.299, 9.828, 13.717], [4.34, 5.917, 23.52], [1.309, 2.63, 16.565], [7.306, 9.84, 13.866], [4.18, 6.625, 13.973], [9.911, 7.214, 17.446], [9.19, 4.038, 14.964], [7.03, 3.631, 16.344], [7.917, 8.356, 17.33], [1.287, 5.455, 15.651], [4.743, 0.965, 15.179], [5.799, 7.292, 17.337], [10.021, 1.134, 14.976], [3.615, 8.807, 13.16], [9.463, 9.718, 17.972], [6.352, 5.363, 16.076], [4.351, 7.48, 19.563], [4.31, 3.657, 17.894], [2.904, 2.645, 18.916], [6.391, 9.738, 18.051], [0.589, 9.27, 15.823], [2.108, 7.981, 14.329], [7.894, 6.428, 16.243], [1.31, 0.839, 15.75], [6.136, 4.888, 18.11], [10.063, 7.25, 14.416], [2.894, 6.41, 15.731], [4.746, 4.41, 12.254]]}, "run_times": ["melt and quench of 2 cells with the learned potential PET-MAD, 64 runs (169 atoms): 3,575 to 5,745 s each on 4 vCPUs (AMD EPYC).", "r²SCAN relaxation, 128 runs (169 atoms): 101 to 1,097 s each on 16 vCPUs (AMD EPYC, Intel Xeon).", "HSE06 single point, 4 runs (169 atoms): 649 to 826 s each on 16 vCPUs (AMD EPYC, Intel Xeon)."]}